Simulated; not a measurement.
{"formula": "Al4SiC4", "space_group": "P6_3mc", "property": "point defect", "of": {"defect": "Ti on Al's site", "site": ["Al", "2b", "1/3", "2/3", 0.0849]}, "method": {"name": "HSE06 supercell at one k-point, with the atoms held where r²SCAN left them after a search in PBEsol, and corrected for its size", "program": "VASP 6.6.1, with our DFT code for the band gap and the permittivities, and pydefect 0.10.1 for the correction", "known_error": "Twelve levels of V to Ni in five semiconductors, none an oxide or halide, lay 0.2 eV too near the valence band on average and up to 0.75."}, "notes": ["Only the nearest neighbours are listed, so longer bonds may be left out.", "A shallow level's depth isn't the hybrid's own, since the model takes its mass and permittivity from the study in r²SCAN.", "The remaining notes are on the crystal's structure and ground state.", "The gap in r²SCAN is typically 20 to 30% too narrow, by our tests."], "caution": "Some of these results are doubtful; see the notes after them.", "values": {"host_band_gap_eV": 1.94, "stable_charges": [1, 0], "further_charges_may_be_stable": true, "transition_levels": [{"charges": "+1/0", "above_valence_band_eV": 1.91, "below_conduction_band_eV": 0.02, "kind": "shallow donor"}]}, "structure": {"cell": {"a": 3.276, "c": 21.689}, "sites": [["Al", "2a", 0, 0, 0], ["Al", "2b", "1/3", "2/3", 0.0849], ["Al", "2b", "1/3", "2/3", 0.3035], ["Al", "2b", "1/3", "2/3", 0.8956], ["Si", "2a", 0, 0, 0.1858], ["C", "2a", 0, 0, 0.1], ["C", "2a", 0, 0, 0.3488], ["C", "2b", "1/3", "2/3", 0.2132], ["C", "2b", "1/3", "2/3", 0.9836]], "relaxed_in": "r²SCAN", "starting_structure": "a measured one from the Crystallography Open Database"}, "ground_state": {"method": "r²SCAN", "program": "our DFT code", "energy_above_hull_meV_per_atom": 51, "magnetic_order": "none"}, "notes_on_the_results": {"notes": ["Charges from +1 to −1 were calculated, in a supercell of 126 atoms whose images lie 8.7 Å apart. There, at one mean-value k-point, away from Γ, VASP relaxed twelve defect structures with PBEsol, and then, with r²SCAN, the best at each charge that the defect held. A relaxation stops, often at its first step in the second functional, once it is predicted to gain under 4 meV more in the first or 8 meV in the second, and that gain is counted. One that runs out of steps may have up to 50 meV left. The size correction (after Kumagai and Oba) uses a static permittivity of 13.6 to 16.2 by axis. Of three sites it is on the one that is lowest at a charge of +1, by 0.10 and 0.62 eV in PBEsol. Its other charges were started only there, and on another site its levels may differ. Of the four sites that Al has, only three were calculated.", "VASP then ran HSE06 on two of the defect's structures and on the perfect cell, with the atoms held. Those are the states that were stable in r²SCAN or might become so, with any other spin that lay lowest in PBEsol but that neither of the two could hold, and the hybrid hasn't tested any other charge. The valence-band top is the perfect cell's highest level, moved by r²SCAN's step from its k-point to the true top, and the gap of 1.9 eV is HSE06's by our DFT code.", "As the Fermi level rises through the gap, the defect's charge goes from +1 to 0. (+1/0) is shallow: no deeper state of its electron was found, and a hydrogen-like model with a calculated band mass of 0.34 free-electron masses binds it by roughly 0.022 eV. No negative state was found to be stable in the gap.", "Counting from the valence-band top, the study from r²SCAN's energies, in the same gap, has (+1/0) shallow, about 0.022 eV from the conduction-band bottom by a hydrogen-like model.", "At a charge of +1, it has 4 C at 1.96 to 2.15 Å, where Al had 4 C at 1.92 to 2.20 Å.", "In HSE06 some of the charge is in a band at a charge of 0, so that state is left out.", "Where Ti has a partly filled d or f shell, its levels are less sure, since its structures and spins come from semilocal functionals, and a hybrid too can misplace such a shell. At a charge of −1 the extra electrons spread widely from each of the search's usual starting structures that settled in PBEsol, whose conduction band lies too low. So four distorted starting structures were relaxed again at a k-point where that band lies 1.12 eV higher. None gave a settled structure with those electrons localised in the gap. A DX centre isn't ruled out.", "These further numbers aren't settled. A state at a charge of 0 isn't counted, since some of the charge is in a band. If it is counted, then by HSE06's own states, at +1 and 0, (+1/0) lies 0.10 eV inside the conduction band. The energy of so spread an electron depends on the cell. At its one k-point, the perfect crystal's lowest empty level lies 0.35 eV above the conduction-band bottom, and the electron gains up to 0.09 eV by exchange with itself.", "The remaining notes are on the crystal's structure and ground state.", "Learned potentials relaxed some other structures of this formula and put them higher, and DFT didn't calculate them, so one may still be lower."]}, "run_times": {"this_property": ["Our DFT code, r²SCAN single point (18 atoms, 98 k-points): 9 s on 4 vCPUs (Intel Xeon).", "Our DFT code, HSE06 single point (18 atoms, 128 k-points): 42 s on 16 vCPUs (AMD EPYC).", "Our DFT code, r²SCAN single point with band energies (18 atoms, 162 k-points, bands at 4 k-points): 12 s on 4 vCPUs (AMD EPYC).", "Our DFT code, r²SCAN DFPT Γ-point phonons, permittivity and Born charges with their ground state (18 atoms, 128 k-points, further k-points of its own for the field's response): 30 s on 16 vCPUs (AMD EPYC).", "pydefect, finite-size charge corrections, 13 runs: 2 to 4 s each on 4 vCPUs (AMD EPYC), summing to 38 s.", "Its runs, timed or not, include those on the perfect crystal, and the semilocal search for the defect's structures."]}}